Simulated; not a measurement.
{"formula": "Y4Mg5", "space_group": "I4/mmm", "property": "orbital make-up of the electronic states", "method": {"name": "r²SCAN, with Löwdin's projections of the states", "program": "our DFT code", "known_error": "In our tests on 61 crystals, our DFT code and VASP agreed within 0.05 eV on a centre and 1 point on a share nine times in ten, but another choice of orbitals often changes a share by 10 to 60% of itself, and typically moves a centre by 0.1 eV, or by 0.3 for an early metal's d and 0.7 for a metal's p."}, "notes": ["Our DFT code projects the states on free atoms' orbitals, made orthogonal by Löwdin's method, and our own script averages over energy, so counts and shares are approximate.", "A shell's centre is the mean energy of the middle 80% of its filled states, over all its element's atoms, and its marks are the means around their 10% and 90% points. Its count includes its share of the bonds, so a formally empty shell has one too.", "Energies are from the Fermi level, and states are counted down to −17 eV. A shell may have gaps between its marks, so its centre is a mean and needn't be a level. Weight in a distant band can pull a mark far out, and the centre too.", "Densities of states are of both spins, and are converged to about 5%, except beside narrow peaks and in dips. Those at the Fermi level are averaged over about 0.1 eV, so beside a steep edge they take in its tail.", "The rest of the states lies in shells that aren't named, such as most elements' outer s, or in no orbital, as between the atoms. Most metals' empty p shells aren't projected on, so their neighbours' counts and shares take in part of that weight.", "The d shell of Y is wide enough to take in part of the neighbours' states, so its weight in the filled states and at the Fermi level can be too high.", "The remaining notes are on the crystal's structure and ground state.", "r²SCAN can give a metal moments that are too large, or that the real one lacks, and can choose the wrong order."], "structure": {"cell": {"a": 9.935, "c": 5.044}, "sites": [["Y", "8i", 0.3223, 0, 0], ["Mg", "2a", 0, 0, 0], ["Mg", "8h", 0.3401, 0.3401, 0]], "relaxed_in": "r²SCAN", "starting_structure": "a calculated one from the Alexandria database"}, "values": {"filled_shells": {"Y 4d": {"electrons_per_atom": 2.4, "centre_eV": -1.0, "lower_mark_eV": -2.6, "upper_mark_eV": -0.2}}, "states_at_the_fermi_level_per_eV_per_atom": 0.62, "mean_states_per_eV_per_atom_in_ranges_from_the_fermi_level": {"−1.5 to 0 eV": 0.79, "−0.3 to 0 eV": 0.82, "0 to 0.3 eV": 0.86, "0 to 1.5 eV": 0.81}, "shares_at_the_fermi_level_percent": {"Y 4d": 70, "the rest": 30}, "states_at_the_fermi_level_per_eV_per_atom_of_its_element": {"Y 4d": 0.98}}, "ground_state": {"method": "r²SCAN", "program": "our DFT code", "energy_above_hull_meV_per_atom": 66, "magnetic_order": "ferromagnetic", "kind_of_order_is_decided_in_this_method": false}, "notes_on_the_results": {"notes": ["Within 1.5 eV of the Fermi level the density of states, per eV and atom and averaged over about 0.1 eV, is highest (1.21) at −0.50 eV. Within 1.5 eV of the Fermi level it is lowest (0.44) at the lower end of that range."]}, "run_times": {"this_property": ["Our DFT code, r²SCAN single point with density of states (9 atoms, 8×8×8 k-mesh, 15×15×15 k-mesh for the density of states, spin-polarised): 93 s on 16 vCPUs (AMD EPYC)."]}}